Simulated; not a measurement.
{"formula": "SrCa2Al2Ge2", "space_group": "Immm", "property": "optical response and colour of a metal", "method": {"name": "r²SCAN", "program": "dft", "known_error": "In our tests on 21 metals, its reflectance near 633 nm missed the measured one by 4 percentage points in the median, but by 19 to 28 in copper, TiN and AuAl₂, and in an earlier test by 38 in VN."}, "notes": ["The spectrum is that of independent particles, without local fields or spin–orbit coupling. The free electrons' damping isn't calculated, but taken as 0.1 eV. The transitions between bands are smeared by 0.1 eV, and their lifetimes, which would smooth peaks and dips, are left out.", "A reflectance is a flat surface's at normal incidence, and the colour is that of its mirror reflection in daylight. They and ε are means over polarisations. The film is free-standing and has that mean ε, and the sunlight is AM1.5G. The sphere is far smaller than the wavelength, and a value for a range is a mean over photon energy.", "The lowest plasmon is taken as the first energy at which ε₁ rises through zero with an ε₂ under 2, or under 5 if that zero is sharp. The strongest peak of energy loss can lie far higher."], "structure": {"cell": {"a": 4.166, "b": 4.685, "c": 18.563}, "sites": [["Sr", "2a", 0, 0, 0], ["Ca", "4j", 0.5, 0, 0.1865], ["Al", "4i", 0, 0, 0.4304], ["Ge", "4j", 0.5, 0, 0.3534]], "relaxed_in": "r²SCAN", "starting_structure": "a calculated one from the Open Quantum Materials Database"}, "values": {"unscreened_plasma_energy_of_free_electrons_eV": 2.57, "least_unscreened_plasma_energy_over_polarisations_eV": 0.91, "polarisation_of_plasmon_and_onset": "along a", "lowest_plasmon_eV": 0.76, "interband_onset_eV": 0.87, "width_of_clear_window_above_plasmon_eV": 0.11, "reflectance_percent": {"450 nm": 43, "550 nm": 42, "633 nm": 43, "650 nm": 44}, "permittivity_at_633_nm": {"ε1": 10, "ε2": 15}, "interband_ε2": {"0.5 eV": 0.62, "0.75 eV": 7.3, "1 eV": 9.0, "1.25 eV": 9.6, "1.5 eV": 9.1, "2 eV": 15, "3 eV": 14, "5 eV": 5.6}, "colour_CIELAB": {"L*": 71, "a*": 0, "b*": -1, "C*": 1}, "sunlight_absorbed_by_an_opaque_piece_percent": 59, "daylight_through_a_10_nm_film_percent": 28, "width_of_hyperbolic_range_eV": 0.39, "absorption_of_a_small_sphere_in_water_um2_per_um3": {"400 to 700 nm": 12, "700 to 1350 nm": 4.6}, "mean_interband_ε2_from_800_to_2500_nm": 7.7}, "ground_state": {"method": "r²SCAN", "program": "dft", "energy_above_hull_meV_per_atom": 0, "magnetic_order": "none"}, "notes_on_the_results": {"notes": ["The free electrons' plasma energy is 2.57 eV (3.2 along a, 2.9 along b and 0.9 along c). The plasmon is given for light polarised along a, where the crystal conducts best. With the transitions between bands, the lowest plasmon lies at 0.76 eV, where that polarisation's ε₁ rises through zero and ε₂, with the free electrons' part, is 3.1. With such a loss a zero counts only if its width is under a fifth of its energy, and this one's width is 0.12 eV, which depends on the assumed damping. By axis, the lowest plasmons are: 0.76 eV along a, none under 8 eV (a zero at 0.69 eV is too damped) along b and none under 8 eV (a zero at 0.16 eV is too damped) along c.", "Up to 8 eV, the mean ε₂ of the transitions between bands has a local peak of 17 at 2.4 eV. For light polarised along a, the ε₂ of the transitions between bands first reaches 1 at 0.87 eV. It stays under 1 from the plasmon up to 0.87 eV, which is a clear window of 0.11 eV.", "At 633 nm, depending on the polarisation, it reflects 46% along a, 39% along b and 45% along c, a contrast of 7 points.", "Between 0.5 and 5 eV, a small sphere of it in water absorbs with its most prominent peak at 0.70 eV, where its cross-section for each volume is 9.4 μm² per μm³ and ε is −3.3 + 3.5i for the polarisation that absorbs most. By 5 eV that cross-section has risen further, to 94. The sphere's plasmon needs ε₁ near −3.5 and a small ε₂.", "From 0.3 eV, the lowest energy that is looked at, to 0.69 eV the crystal is hyperbolic: ε₁ is negative for one polarisation and positive for another, and in both larger in size than ε₂. The loss matters least at 0.45 eV, where ε is −33 + 11i along a, −25 + 9.3i along b and 22 + 1.4i along c. Its upper end is set by the negative ε₁, and just beyond it ε is −3.3 + 3.5i along a."]}, "run_times": {"this_property": ["r²SCAN single point with independent-particle optics (7 atoms, 392 k-points, 66 empty bands): 6.7 min on 4 vCPUs (AMD EPYC)."]}}